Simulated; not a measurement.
{"formula": "Mo2TeSe2S", "space_group": "P3m1", "property": "Seebeck coefficient against doping and temperature", "of": {"carriers": "holes"}, "method": {"name": "Boltzmann equation at a constant relaxation time, on HSE06's bands with spin–orbit coupling, as our own script fitted them to its levels and r²SCAN's", "program": "The DFT code and BoltzTraP2 26.3.1", "known_error": "In our tests on five undoped semimetals at 300 K, it had the wrong sign in two, and missed the measured coefficients by 8 to 79 μV/K, while it gave another, Fe₂VAl, a false gap of about 1 eV. In later tests with the DFT code on ScAs and WSi₂, whose bands overlap by over 1 eV, it had the right signs, and missed their small coefficients by up to 7 μV/K. In our tests on 16 doped crystals with gaps under 1 eV in r²SCAN, it missed 66 measured coefficients by 20 μV/K in the median, and nine in ten by under 70. Our checks add no k-points between the lines that a note describes, so a value can occasionally be off by several times what they show, above all where many bands cross near an edge, as in a supercell."}, "notes": ["Each mass is that of one parabolic band with as many holes and the same conductivity or Seebeck coefficient. Those are of the holes alone, and count the undoped crystal's own among them.", "While one sign of carrier conducts, the coefficient depends on how the relaxation time changes with energy, and not on its length. The second set of values has scattering in proportion to the density of states, which in doped crystals missed measurements by more, nearly always falling short, and sometimes had the wrong sign. Among undoped semimetals it had the measured sign in CoSi, NbP, NbAs, TaAs and ScAs, but on r²SCAN's bands not in Fe₂VAl.", "Doping only moves the Fermi level in the static crystal's bands, which is crude at 10²¹ per cm³. Phonon drag and polarons are left out, and whether the crystal can be so doped or so heated isn't calculated."], "caution": "Some of these results are doubtful; see the notes after them.", "values": {"net_doping_per_cm3": [1e+18, 1e+19, 1e+20, 1e+21], "seebeck_coefficient_microvolt_per_K": {"300 K": [19, 19, 17, 27], "600 K": [15, 16, 22, 36], "900 K": [8, 9, 17, 39]}, "seebeck_coefficient_with_scattering_by_density_of_states_microvolt_per_K": {"300 K": [-47, -46, -31, 9], "600 K": [-69, -69, -66, -7], "900 K": [-70, -70, -72, -35]}, "seebeck_coefficient_by_axis_microvolt_per_K": {"a": {"300 K": [19, 19, 17, 27], "600 K": [15, 16, 22, 36], "900 K": [8, 9, 17, 39]}, "c": {"300 K": [null, null, null, null], "600 K": [null, null, null, null], "900 K": [null, null, null, null]}}, "conductivity_over_relaxation_time_1e18_per_ohm_m_s": {"300 K": [13, 13, 14, 22], "600 K": [14, 14, 14, 21], "900 K": [15, 15, 15, 21]}, "conductivity_over_relaxation_time_by_axis_1e18_per_ohm_m_s": {"a": {"300 K": [20, 20, 21, 33], "600 K": [20, 20, 21, 32], "900 K": [22, 22, 23, 31]}, "c": {"300 K": [null, null, null, null], "600 K": [null, null, null, null], "900 K": [null, null, null, null]}}, "undoped_seebeck_coefficient_microvolt_per_K": {"300 K": 19, "600 K": 15, "900 K": 8}, "undoped_seebeck_coefficient_with_scattering_by_density_of_states_microvolt_per_K": {"300 K": -47, "600 K": -69, "900 K": -70}, "undoped_seebeck_coefficient_by_axis_microvolt_per_K": {"a": {"300 K": 19, "600 K": 15, "900 K": 8}, "c": {"300 K": null, "600 K": null, "900 K": null}}, "undoped_conductivity_over_relaxation_time_1e18_per_ohm_m_s": {"300 K": 13, "600 K": 14, "900 K": 15}, "undoped_conductivity_over_relaxation_time_by_axis_1e18_per_ohm_m_s": {"a": {"300 K": 20, "600 K": 20, "900 K": 22}, "c": {"300 K": null, "600 K": null, "900 K": null}}, "undoped_carriers_of_each_sign_per_cm3": {"300 K": 1.5e+20, "600 K": 1.8e+20, "900 K": 2.2e+20}, "fermi_level_below_the_valence_band_top_eV": {"300 K": [0.04, 0.05, 0.07, 0.23], "600 K": [0.03, 0.03, 0.05, 0.22], "900 K": [0.0, 0.01, 0.03, 0.21]}, "conductivity_mass_in_electron_masses": {"300 K": [0.74, 0.74, 0.79, 1.3], "600 K": [0.91, 0.91, 0.95, 1.4], "900 K": [1.1, 1.1, 1.1, 1.6]}, "seebeck_mass_in_electron_masses": {"300 K": [1.1, 1.1, 0.99, 1.0], "600 K": [1.0, 1.0, 1.0, 0.85], "900 K": [0.99, 0.99, 0.98, 0.81]}, "highest_power_factor_over_relaxation_time_1e10_W_per_m_K2_s": {"300 K": 1.7, "600 K": 2.8, "900 K": 3.1}, "doping_at_that_power_factor_per_cm3": {"300 K": 9e+20, "600 K": 9e+20, "900 K": 9e+20}, "seebeck_coefficient_at_that_power_factor_microvolt_per_K": {"300 K": 29, "600 K": 38, "900 K": 39}, "overlap_of_these_bands_eV": 0.17}, "structure": {"cell": {"a": 3.324, "c": 26.439}, "sites": [["Mo", "1a", 0, 0, 0], ["Mo", "1a", 0, 0, 0.4855], ["Mo", "1b", "1/3", "2/3", 0.2386], ["Mo", "1b", "1/3", "2/3", 0.7473], ["Te", "1a", 0, 0, 0.6761], ["Te", "1a", 0, 0, 0.8185], ["Se", "1a", 0, 0, 0.1761], ["Se", "1a", 0, 0, 0.301], ["Se", "1b", "1/3", "2/3", 0.423], ["Se", "1b", "1/3", "2/3", 0.548], ["S", "1b", "1/3", "2/3", 0.0571], ["S", "1b", "1/3", "2/3", 0.9429]], "relaxed_in": "r²SCAN+rVV10", "starting_structure": "a calculated one from the Alexandria database"}, "ground_state": {"method": "r²SCAN+rVV10", "program": "dft", "energy_above_hull_meV_per_atom": 43, "magnetic_order": "none"}, "notes_on_the_results": {"notes": ["The bands are r²SCAN's, corrected by a fit to HSE06's own levels at 35 k-points. Near the edges the fit misses a point that is left out of it by about 6 meV, on average.", "The bands have an overlap of 0.17 eV, against an overlap of 0.05 eV in r²SCAN with spin–orbit coupling. A narrow gap or an overlap can change much with the method, and these results with it. HSE06 was made self-consistent on a thin k-mesh, which can widen a narrow gap by about 0.05 eV.", "The sums count the calculated bands' states within 1.2 eV of the band edges, with BoltzTraP2's limit on the Fermi function's argument (fd._FD_XMAX) set to 60. For the second set, our script finds the mean squared velocity at each energy in bins of 0.005 meV, on up to eight randomly shifted k-meshes.", "BoltzTraP2 interpolated the bands from 1,094 k-points that symmetry leaves distinct, and misses further points near the edges by about 1 meV. The crystal's lattice planes lie up to 26.4 Å apart, so each k-point near a band edge was put on a line of 16 across the zone, at right angles to those planes. As a check, the sums were repeated with lines of half as many, and with a Fourier series that is smoother from one line to the next, and on a coarser mesh of the interpolated bands, each time with other random shifts. That changes the given tables of Seebeck coefficients and conductivities by 5% or less, with a coefficient's size taken as at least 86 μV/K and at most 500. Any that it changes by over 5%, or doesn't give, is null, as is an axis's coefficient wherever its conductivity is. So is any mass or power factor that rests on one, or itself changes by over 10%, or whose best doping isn't settled. The values along an axis are null wherever it conducts under 2% as well as the best, since the fit's errors of a few meV can exceed the bands' own dispersion along it.", "If the real crystal has a gap, even HSE06 may leave it too narrow or closed, since the structure was relaxed without one, which can move the bonds that set it.", "The undoped crystal's own electrons and holes change the coefficient by 10 μV/K or more up to 10²⁰ per cm³ at 300 K, up to 10²¹ at 600 K and up to 10²¹ at 900 K, and the second set's often at heavier doping and lower temperature too. Those values hang on the overlap, and on giving electrons and holes the same relaxation time.", "The undoped values hang on the overlap, and the coefficient above all on the assumption that electrons and holes have the same relaxation time. At 300, 600 and 900 K the two sets disagree even in its sign, so the bands alone don't settle it.", "The values without an axis are for grains of all orientations side by side. It can conduct under 5% as well along c as it does at best, so the coefficient there is of little use, and a few carriers of the other sign can set it.", "The highest power factor is sought among the dopings of 10¹⁷ to 10²¹ per cm³ that give the coefficient the carriers' own sign, and leave the Fermi level within 0.5 eV of the overlap. At 300, 600 and 900 K its coefficient is under 100 μV/K in size, so the carriers' own conduction of heat would leave a poor thermoelectric.", "The remaining notes are on the crystal's structure and ground state.", "The crystal's relaxation moved far from the starting structure.", "The ground state's bands, in r²SCAN+rVV10, touch or overlap only slightly, and that functional can close a real gap."]}, "run_times": {"this_property": ["r²SCAN single point, 3 runs (12 atoms): from 6 s (49 k-points) to 18 s (441 k-points) on 4 vCPUs (AMD EPYC), summing to 38 s.", "r²SCAN single point with band energies, 2 runs (12 atoms, 225 k-points): 10 s (bands at 102 k-points) and 36 s (bands at 387 k-points) on 16 vCPUs (AMD EPYC).", "r²SCAN single point with band energies, 2 runs (12 atoms, 225 k-points): 16 s (bands at 11 k-points) and 26 s (bands at 39 k-points) on 4 vCPUs (AMD EPYC).", "r²SCAN+SOC single point with band energies, 6 runs (12 atoms, 294 k-points): from 18 s (bands at 5 k-points) to 1.7 min (bands at 76 k-points) on 16 vCPUs, summing to 4.4 min.", "Gaussian-process model of a hybrid's correction to the bands, 3 runs: 1 to 2 s each on 4 vCPUs, summing to 4 s.", "HSE06+SOC single point with band energies, 4 runs (12 atoms, 25 k-points, light settings): from 1.9 min (bands at 6 k-points) to 4.9 min (bands at 9 k-points) on 32 vCPUs, summing to 16 min.", "r²SCAN+SOC single point with band energies, 11 runs (12 atoms, 294 k-points, bands at 83 k-points): 98 s to 5.2 min each on 16 vCPUs (Intel Xeon), summing to 36 min.", "BoltzTraP2, band interpolation and Boltzmann transport, 4 runs (12 atoms, 20 bands): from 44 s (554 irreducible k-points) to 5.1 min (1,094 irreducible k-points) on 4 vCPUs, summing to 12 min.", "Together these used 20 vCPU-hours."]}}